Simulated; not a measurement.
{"formula": "Ba2Ag4GeSb3", "space_group": "P-4m2", "property": "orbital make-up of the electronic states", "method": {"name": "r²SCAN+rVV10, with Löwdin's projections of the states", "program": "our DFT code", "known_error": "In our tests on 61 crystals, our DFT code and VASP agreed within 0.05 eV on a centre and 1 point on a share nine times in ten, but another choice of orbitals often changes a share by 10 to 60% of itself, and typically moves a centre by 0.1 eV, or by 0.3 for an early metal's d and 0.7 for a metal's p."}, "notes": ["Our DFT code projects the states on free atoms' orbitals, made orthogonal by Löwdin's method, and our own script averages over energy, so counts and shares are approximate.", "A shell's centre is the mean energy of the middle 80% of its filled states, over all its element's atoms, and its marks are the means around their 10% and 90% points. Its count includes its share of the bonds, so a formally empty shell has one too.", "Energies are from the Fermi level, and states are counted down to −12 eV, or −17 for Ba 5p, Ge 4s, Ge 4p, Sb 5s and Sb 5p. A shell may have gaps between its marks, so its centre is a mean and needn't be a level. Weight in a distant band can pull a mark far out, and the centre too.", "Densities of states are of both spins, and are converged to about 5%, except beside narrow peaks and in dips. Those at the Fermi level are averaged over about 0.1 eV, so beside a steep edge they take in its tail.", "The rest of the states lies in shells that aren't named, such as most elements' outer s, or in no orbital, as between the atoms. Most metals' empty p shells aren't projected on, so their neighbours' counts and shares take in part of that weight.", "The empty d shell of Ba is projected on for the shares, and not for the counts.", "The d shell of Ba is wide enough to take in part of the neighbours' states, so its weight at the Fermi level can be too high.", "These states are calculated without spin–orbit coupling, which would split Ba 5p and Sb 5p."], "values": {"filled_shells": {"Ba 5p": {"electrons_per_atom": 6.0, "centre_eV": -13.6, "lower_mark_eV": -13.7, "upper_mark_eV": -13.1}, "Ag 4d": {"electrons_per_atom": 9.8, "centre_eV": -4.94, "lower_mark_eV": -5.6, "upper_mark_eV": -3.8}, "Ge 4s": {"electrons_per_atom": 1.8, "centre_eV": -7.88, "lower_mark_eV": -9.9, "upper_mark_eV": -2.5}, "Ge 4p": {"electrons_per_atom": 3.0, "centre_eV": -2.57, "lower_mark_eV": -6.5, "upper_mark_eV": -0.4}, "Sb 5s": {"electrons_per_atom": 1.7, "centre_eV": -9.36, "lower_mark_eV": -10.5, "upper_mark_eV": -4.5}, "Sb 5p": {"electrons_per_atom": 4.2, "centre_eV": -2.55, "lower_mark_eV": -5.6, "upper_mark_eV": -0.6}}, "states_at_the_fermi_level_per_eV_per_atom": 0.34, "mean_states_per_eV_per_atom_in_ranges_from_the_fermi_level": {"−1.5 to 0 eV": 0.51, "−0.3 to 0 eV": 0.38, "0 to 0.3 eV": 0.28, "0 to 1.5 eV": 0.19}, "shares_at_the_fermi_level_percent": {"Sb 5p": 47, "Ge 4p": 18, "Ba 5d": 15, "Ag 4d": 11, "Sb 5s": 2, "the rest": 6}, "states_at_the_fermi_level_per_eV_per_atom_of_its_element": {"Ba 5d": 0.26, "Ag 4d": 0.097, "Ge 4s": 0.016, "Ge 4p": 0.61, "Sb 5s": 0.018, "Sb 5p": 0.53}}, "structure": {"cell": {"a": 4.724, "c": 11.56}, "sites": [["Ba", "2g", 0, 0.5, 0.2473], ["Ag", "1a", 0, 0, 0], ["Ag", "1b", 0.5, 0.5, 0], ["Ag", "2g", 0, 0.5, 0.6267], ["Ge", "1c", 0.5, 0.5, 0.5], ["Sb", "1d", 0, 0, 0.5], ["Sb", "2g", 0, 0.5, 0.8647]], "relaxed_in": "r²SCAN+rVV10", "starting_structure": "a calculated one from the Alexandria database"}, "ground_state": {"method": "r²SCAN+rVV10", "program": "our DFT code", "energy_above_hull_meV_per_atom": 47, "magnetic_order": "none"}, "notes_on_the_results": {"notes": ["Within 1.5 eV of the Fermi level the density of states, per eV and atom and averaged over about 0.1 eV, is highest (0.69) at −1.45 eV. Within 1.5 eV of the Fermi level it is lowest (0.11) at +0.90 eV."]}, "run_times": {"this_property": ["Our DFT code, r²SCAN+rVV10 single point with density of states, 2 runs (10 atoms, 192 k-points, 1,176-point k-mesh for the density of states): 32 to 42 s each on 16 vCPUs (AMD EPYC).", "Of these, the runs added for the analysis of the shells (methods run: r²SCAN+rVV10) used 11 vCPU-minutes.", "Of these, the runs added for the analysis of the Fermi level (methods run: r²SCAN+rVV10) used 8.5 vCPU-minutes.", "A calculation may also rest on runs that weren't added for it."]}}